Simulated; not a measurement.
{"property": "core-level binding energies and their shifts (XPS)", "surface": "amorphous SiO₂ with 4.1 OH per nm²", "species": "MeCHO (acetaldehyde), adsorbed whole. No atom of it is within bonding distance of the surface. It accepts 2 hydrogen bonds.", "structure_from": "r²SCAN+rVV10 in our DFT code relaxed it, after a search with a learned potential. It's the lowest structure found in which the adsorbate stays whole, but the search also met a lower product of a reaction. In that functional it lies at -0.98 eV from the clean slab and the free adsorbate.", "series": ["Core levels after adsorption of aldehydes and ketones on amorphous SiO₂ with 4.1 OH per nm², changing the groups on the carbonyl", "Core levels after adsorption of MeCHO on hydroxylated amorphous oxides, changing the oxide", "Core levels after adsorption of MeCHO on the metals, nitrides and oxides that meet in selective deposition, changing the surface", "Core levels after adsorption of MeCHO on amorphous SiO₂, changing how the surface is ended"], "slab": "The slab was cut from a glass that the learned potential PET-MAD-S 1.6 quenched from the melt, and that r²SCAN+rVV10 relaxed to zero stress. Its lower part is held, and the cut bonds there are capped with H or OH. That potential chose which silanols to condense, and annealed the top, and r²SCAN+rVV10 then chose among several forms. Here its cell has 61 O, 29 Si, 16 H and 2 C in all, on 1.45 nm², which makes 0.69 of the added species per nm². This is one patch of 1.5 nm² of one glass, whose sites differ from each other and from other patches'. It has strained small rings, and hollows about 5 Å deep. The clean face is metastable, as a rearranged form of a slab of 101 atoms lies about 1.6 eV lower in r²SCAN+rVV10.", "definition": "A binding energy is the energy that takes one electron out of that atom's core shell, with the other electrons relaxed and the nuclei held, as in the main line of an X-ray photoelectron spectrum (XPS). It counts from the clean face's vacuum level, with the substrate's own lines held where they are on the clean face, as spectra are aligned in practice. A measured spectrum counts from the sample's Fermi level, and so lies several eV lower, so it's the distances between the lines here, the substrate's included, that compare with one. A shift is this line less the other, so that a positive one is a higher binding energy. Its initial-state part is the change in the depth of the shell's Kohn–Sham level without a hole, and its final-state part is the rest, which is negative where the hole is better screened. Satellites, multiplets and vibrations are left out.", "method": "Plane-wave PAW DFT in VASP 6.6.1, in r²SCAN, HSE06 and PBEsol, all on that one structure, with a cutoff of 450 eV, real-space projectors, Gaussian smearing of 0.05 eV, the Γ point, and the Coulomb kernel cut off across the vacuum. The PAW files are O, Si_GW, H and C. Each energy is the difference of two self-consistent total energies, with and without the hole (ΔSCF). The hole is spherical and has no spin, and the rest of the core is frozen. The runs have no spin. The electron leaves the slab. Our own classical correction turns the thin slab, with a hole in every cell, into a thick solid with one hole. It treats the hole as a charge in a layered dielectric (after Komsa and Pasquarello, Phys. Rev. Lett. 110, 095505, 2013), whose permittivity is the slab's own answer to a field in r²SCAN. With a hole the bands' fillings are held, with few or no empty bands, so VASP's warnings of too few bands and of their order are expected. The energy is minimised until a step gains under 3 meV, or for at most 16 steps (twice, if those still gain over 30), in PBEsol from the ground state's orbitals, and then in each other functional from the last one's. That aims at the state which grows out of the ground state, though where the hole pulls an empty level down, electrons can drift into it. Charges are Bader's, from critic2, and count the hole's own. They're only a rough guide to a shift, since a hole makes its atom's basin swell, and the border between two atoms of one element moves easily. So a species' gain of Bader electrons overstates what the hole draws from the slab, most of all where its atom is bonded to the surface. A bond here is a distance within about 0.4 Å of the sum of two covalent radii.", "scale": "The calculation gives only differences, so each functional is made to match one measured line of each element, which no shift depends on: O 1s at 539.9 eV in H2O gas (as given by Ozaki et al., 2016); C 1s at 290.84 eV in CH4 gas (as given by Wang and Chong, 2025); Si 2p3/2 at 107.1 eV in SiH4 gas (our estimate from the 107.3 eV that Ozaki et al., 2016 give for Si 2p, which we take for the doublet's centre).", "known_errors": "Our lab check was on OH, water and small molecules on oxides, half of them on TiO₂. r²SCAN missed 14 measured shifts between two lines of one element in one sample by 0.30 eV on average, or 11% of their mean size (HSE06 by 0.31 eV and PBEsol by 0.29 eV), and by 1.1 at most, and had the right sign in 14 of the 14 of 0.2 eV or more. It missed 4 distances between lines of unlike elements by 0.34 eV on average, or 0.16% (HSE06 by 0.26 eV and PBEsol by 0.53 eV), and by 0.5 at most. That met our own marks. It had no case like this one, with such a species on this sort of substrate, so these values' errors may be larger. On the molecules by which we chose the PAW files, r²SCAN's shifts differed on average from those of all-electron PySCF, whose whole core relaxes, by 0.03 eV for O (2%; 8 molecules; 0.05 eV in the final-state part alone), 0.05 eV for C (1%; 10 molecules; 0.03 eV in the final-state part alone) and 0.18 eV for Si (7%; 6 molecules; 0.11 eV in the final-state part alone). In tests on a few insulators and semiconductors, a line moved by 0.03 eV on average and 0.16 at most with the holes twice as far apart, at the same coverage (21 holes, in PBEsol); by 0.03 eV on average and 0.10 at most with a thicker slab (9 holes, in PBEsol); by 0.01 eV on average and 0.08 at most with a finer k-mesh (15 holes, in PBEsol); by 0.03 eV on average and 0.13 at most with a cutoff of 600 eV and exact projectors (9 holes, in r²SCAN). Between our thin slabs of one compound, the distance of the substrate's own lines from each other varies by up to about 0.4 eV (0.7 in SrTiO₃). No shift of a surface species from a free molecule was checked against measurements, and such a one also has the error of the face's vacuum level. The lines are for this coverage, and include the field of the species in the other cells. In three PBEsol tests outside metals, a quarter of the coverage moved a line by 0.14 to 0.37 eV, or 14 to 27% of the species' change to the vacuum level. A line also depends on its structure: bonds 0.02 Å shorter moved one molecule's Hf 4f by 0.22 eV.", "substrate": {"about": "Its own lines are of a hole on one atom near the clean slab's middle, which is only 5 Å under its outermost atoms, moved by their initial-state shifts to the mean of that element's atoms there.", "binding_energy_eV": {"Si 2p3/2": {"r²SCAN": 108.86, "HSE06": 108.91, "PBEsol": 108.59}, "O 1s": {"r²SCAN": 538.2, "HSE06": 538.17, "PBEsol": 538.16}}, "standard_deviation_of_those_atoms'_levels_in_r²SCAN_eV": {"Si": 0.18, "O": 0.16}, "electronic_permittivity_in_the_slab's_middle_in_r²SCAN": 2.3, "change_of_the_vacuum_level_from_the_clean_face's_in_r²SCAN_eV": 0.18}, "lines": [{"line": "O 1s", "atom": "O1", "which_is": "O in MeCHO (which has no bond to the surface), bonded to C", "atoms_like_it_with_itself": 1, "bond_lengths_ang": {"C": [1.22]}, "hydrogen_bonds": ["accepted from O, 1.89 Å from the H", "accepted from O, 1.72 Å from the H"], "height_over_the_clean_face's_outermost_heavy_atom_ang": -0.4, "doubt": "Its energy was slow to settle, probably as electrons drifted into a level that the hole pulls down. So every functional's value may include some or all of that transfer, and a measured line may be split, or lie higher. ", "binding_energy_eV": {"r²SCAN": 539.04, "HSE06": 539.05, "PBEsol": 539.09}, "shifts": [{"from": "the substrate's own line", "eV": {"r²SCAN": 0.83, "HSE06": 0.88, "PBEsol": 0.93}, "initial-state_part_in_r²SCAN_eV": 0.79, "final-state_part_in_r²SCAN_eV": 0.04}, {"from": "free MeCHO's O bonded to C", "eV": {"r²SCAN": 0.58, "HSE06": 0.59, "PBEsol": 0.53}, "initial-state_part_in_r²SCAN_eV": 1.7, "final-state_part_in_r²SCAN_eV": -1.12}], "in_r²SCAN": {"bader_charge_without_and_with_the_hole_e": [-1.18, -0.67], "species'_gain_of_bader_electrons_with_the_hole": 0.13, "correction_for_the_hole's_images_already_included_eV": 2.27}}, {"line": "C 1s", "atom": "C2", "which_is": "C in MeCHO (which has no bond to the surface), bonded to H, O and C", "atoms_like_it_with_itself": 1, "bond_lengths_ang": {"H": [1.11], "O": [1.22], "C": [1.48]}, "height_over_the_clean_face's_outermost_heavy_atom_ang": -0.6, "rerun": "So r²SCAN and HSE06 were run again from r²SCAN's own ground state, which stops sooner, with less of that transfer, and those are the values here. Where a transfer is real, the first value may be the better one. PBEsol's correction for the images takes the new dipole too. At first r²SCAN gave 294.29 eV.", "doubt": "Its energy was slow to settle, probably as electrons drifted into a level that the hole pulls down. So every functional's value may include some or all of that transfer, and a measured line may be split, or lie higher. ", "binding_energy_eV": {"r²SCAN": 294.47, "HSE06": 294.62, "PBEsol": 294.28}, "shifts": [{"from": "free MeCHO's C bonded to H, O and C", "eV": {"r²SCAN": 0.4, "HSE06": 0.46, "PBEsol": 0.26}, "initial-state_part_in_r²SCAN_eV": 1.44, "final-state_part_in_r²SCAN_eV": -1.04}], "in_r²SCAN": {"bader_charge_without_and_with_the_hole_e": [0.91, -0.03], "species'_gain_of_bader_electrons_with_the_hole": 0.15, "correction_for_the_hole's_images_already_included_eV": 2.26}}, {"line": "C 1s", "atom": "C3", "which_is": "C in MeCHO (which has no bond to the surface), bonded to 3 H and C", "atoms_like_it_with_itself": 1, "bond_lengths_ang": {"H": [1.09, 1.09, 1.1], "C": [1.48]}, "height_over_the_clean_face's_outermost_heavy_atom_ang": -0.7, "binding_energy_eV": {"r²SCAN": 291.32, "HSE06": 291.33, "PBEsol": 291.26}, "shifts": [{"from": "free MeCHO's C bonded to 3 H and C", "eV": {"r²SCAN": -0.15, "HSE06": -0.17, "PBEsol": -0.22}, "initial-state_part_in_r²SCAN_eV": 0.68, "final-state_part_in_r²SCAN_eV": -0.83}], "in_r²SCAN": {"bader_charge_without_and_with_the_hole_e": [-0.02, -1.18], "species'_gain_of_bader_electrons_with_the_hole": 0.07, "correction_for_the_hole's_images_already_included_eV": 2.28}}], "agreement_of_the_functionals": {"shifts_whose_sign_they_agree_on": 4, "shifts_whose_sign_they_disagree_on": 0, "their_mean_span": "0.11 eV, or 22% of the shifts' mean size"}, "clean_face's_top_atoms'_binding_energies_in_r²SCAN_eV": ["O bonded to H and Si, 0.0 Å deep: 537.80", "O bonded to H and Si, 0.4 Å deep: 538.92", "O bonded to 2 Si, 2.8 Å deep: 538.15"], "structure": {"about": "In Å, with z along the outward normal. The atoms with lines are numbered, and the rest of the species and the slab's nearest atoms follow.", "cell_ang": [[12.048, 0.0, 0.0], [-0.184, 12.041, 0.0], [0.0, 0.0, 21.0]], "atoms": ["O1 0.00 0.00 0.00", "C2 1.21 0.12 -0.15", "C3 2.16 -1.01 -0.22", "H 2.93 -0.89 0.55", "H 2.69 -0.96 -1.17", "H 1.66 -1.97 -0.11", "H 1.64 1.13 -0.23", "H -1.07 1.34 0.06", "H -1.03 -1.58 0.10", "O -1.75 2.05 0.08", "O 1.12 -1.33 -3.51", "O -1.53 -2.41 0.00", "O 2.12 -3.66 -2.47", "O 0.87 1.32 -3.08", "O 5.43 -2.51 -0.79", "O 1.14 3.93 -2.03", "O -2.15 -1.39 -2.34", "Si 1.18 -2.97 -3.60", "Si 0.35 2.88 -3.00", "O 3.93 -4.59 -0.80", "O 6.43 -0.46 0.44"]}, "run_times": ["the ground state of a slab in VASP, in PBEsol and then r²SCAN and then HSE06, with its answer to a field (108 atoms): 633 s on 16 vCPUs (AMD EPYC).", "a core hole of a slab in VASP, in PBEsol and then r²SCAN and then HSE06, 3 runs (108 atoms): 489 to 807 s each on 16 vCPUs (AMD EPYC, Intel Xeon).", "a core hole of a slab in VASP, in r²SCAN and then HSE06 (108 atoms): 693 s on 16 vCPUs (AMD EPYC)."]}